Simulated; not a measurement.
{"formula": "ZrSiO4", "space_group": "I4_1/a", "property": "point defect", "of": {"defect": "interstitial Si"}, "method": {"name": "r²SCAN supercell at one k-point, searched from several starting structures in PBEsol, relaxed in VASP, given its energies by single points in our DFT code, corrected for its size, and set against HSE06's band edges", "program": "VASP 6.6.1 for the supercells' structures, with our DFT code for their energies, our DFT code for the band edges and the permittivity, and pydefect 0.10.1 for the correction", "known_error": "This sort of defect wasn't checked systematically, but donors' levels deeper than 0.1 eV were 0.4 eV from measured ones on average, and anion vacancies' 0.6 eV; formation energies were 0.5 eV off for Schottky and Frenkel pairs, nearly all in halides, and a like calculation of neutral oxygen vacancies was 0.8 eV off. All those tests but the oxygen vacancies' had VASP's energies for the supercells, and not our DFT code's. The cells weren't relaxed again in our DFT code, which would usually change the energies only slightly. A capture's relaxation and emission peak are more sensitive to that."}, "notes": ["Charges from +4 to 0 were calculated, in a supercell of 96 atoms whose images lie 9.5 Å apart. There, at one mean-value k-point, away from Γ, VASP relaxed 19 defect structures with PBEsol, and then, with r²SCAN, the best at each charge that the defect held. A relaxation stops, often at its first step in the second functional, once it is predicted to gain under 4 meV more in the first or 8 meV in the second, and that gain is counted. One that runs out of steps may have up to 50 meV left. The size correction (after Kumagai and Oba) uses a static permittivity of 13.6 to 15.6 by axis.", "The remaining notes are on the crystal's structure and ground state.", "The measured crystal that matches it was made under high pressure, and may be only metastable at normal pressure.", "A real form can lie above another if it is made at high pressure or temperature. DFT can also misrank two forms, as r²SCAN puts rutile above anatase, and hcp Co above bcc.", "The gap in r²SCAN is typically 20 to 30% too narrow, by our tests."], "caution": "Some of these results are doubtful; see the notes after them.", "structure": {"origin_choice": 2, "cell": {"a": 4.739, "c": 10.534}, "sites": [["Zr", "4a", 0, 0.25, 0.125], ["Si", "4b", 0, 0.25, 0.625], ["O", "16f", 0.1569, 0.0087, 0.2977]], "relaxed_in": "r²SCAN", "starting_structure": "a measured one from the Crystallography Open Database"}, "values": {"host_band_gap_eV": 5.98, "stable_charges": [4, 2, 0], "further_charges_may_be_stable": true, "transition_levels": [{"charges": "+4/+2", "above_valence_band_eV": 4.19, "below_conduction_band_eV": 1.79}, {"charges": "+2/0", "above_valence_band_eV": 4.76, "below_conduction_band_eV": 1.22}], "formation_energy_with_fermi_level_at_valence_band_top_eV": {"+4": -9.85, "+3": -5.44, "+2": -1.46, "+1": 3.46, "0": 8.06}, "formation_energy_with_fermi_level_in_mid_gap_eV": 2.11, "growth_for_these_energies": {"favours_the_defect": "most", "chemical_potentials_from_elements_at_0_K_eV": {"Si": 0.0}, "in_equilibrium_with": ["the phases into which the crystal would decompose, in its place", "elemental Si"]}, "opposite_growth": {"chemical_potentials_from_elements_at_0_K_eV": {"Si": -6.86}, "in_equilibrium_with": ["the phases into which the crystal would decompose, in its place", "O₂ gas at 1000 K and 1 bar", "solid ZrO₂ from the Materials Project"], "adds_to_formation_energy_eV": 6.86}, "capture_of_a_carrier": {"charge_before": 2, "captures": "hole", "zero_phonon_line_eV": 3.98, "relaxation_energy_eV": 1.46, "mean_phonon_energy_meV": 70, "huang_rhys_factor": 21.0, "classical_barrier_to_nonradiative_capture_eV": 1.08, "emission_peak_if_radiative_eV": 2.52, "emission_width_at_300_K_eV": 0.8}}, "ground_state": {"method": "r²SCAN", "program": "our DFT code", "energy_above_hull_meV_per_atom": 69, "magnetic_order": "none"}, "notes_on_the_results": {"notes": ["Aligned by the mean electrostatic potential, HSE06's valence-band top lies 0.83 eV below r²SCAN's, and its conduction-band bottom 0.41 eV above r²SCAN's, whose gap is 4.74 eV with the supercell's settings. Unless it is said below, a deep level stays put while those edges move, so its depth changes by that edge's shift.", "The formation energies and levels are from single points in our DFT code with r²SCAN, at the same k-point, on the structures that VASP relaxed: the perfect cell's and the defect's at charges of +4, +3, +2, +1 and 0. The elements' energies are our DFT code's too, as the chemical potentials are. The structures, the spins, the orbitals that decide which states count and the relaxation that follows a capture are VASP's. So are r²SCAN's own gap and band edges above, and the energy by which the perfect crystal traps a carrier, which therefore compares only roughly with the energies here.", "The level (+4/+2) takes more than one electron at once (negative U), and there the charge +3 lies 0.21 eV higher. The level (+2/0) takes more than one electron at once (negative U), and there the charge +1 lies 0.16 eV higher.", "At a charge of +2, it has 5 O at 1.72 to 1.92 Å. At a charge of +4, it has 6 O at 1.70 to 1.81 Å. At a charge of 0, it has 2 O at 1.65 to 1.83 Å, and one Si atom has moved 0.8 Å away from it.", "These energies put the crystal 28 meV per atom above its competing phases of other formulas, which is within the functional's error, so it is taken as level with them, which narrows the chemical potentials' range or fixes them.", "At a charge of +2 the defect can capture a hole from the valence-band top, which frees 3.98 eV. The atoms then move, by 3.6 amu^½ Å in mass-weighted distance, and give 1.46 eV to phonons, so the emission peaks at 2.52 eV. Of that relaxation, 0.35 eV is the correction for the cell's size, mostly for the ions' polarisation beyond it. The motion and its forces are only those within the cell. By the forces that set off that motion, the phonons' mean energy is 70 meV, and so the Huang–Rhys factor is 21. That makes the band 0.75 eV wide at half its height in the cold, and 0.80 eV at 300 K. The two states' parabolas cross 1.1 eV up, which is the classical barrier to capture without light. Any error in HSE06's gap passes into these energies. This capture is at the level (+3/+2), 3.98 eV above the valence-band top and 2.00 eV below the conduction-band bottom. That isn't among the levels above, since the state at a charge of +3 misses being stable by 0.21 eV where it comes nearest. In that state, with one unpaired electron and 60% of the atoms' spin on one Zr, it has 5 O at 1.70 to 1.84 Å. Stiff modes rule the phonons' mean energy, so the Huang–Rhys factor is a lower bound. The hole is taken from its band's edge, though by this method it first traps itself in this crystal, by 0.44 eV, which would lower the zero-phonon line by as much. In our tests in GaN, this method's emission peaks were 0.15 to 0.9 eV too low.", "No run was made at a negative charge, since the search stops where PBEsol shows no level of the defect's own for more electrons, so such a state isn't ruled out.", "O₂ is taken as no richer than at 1000 K and 1 bar, and all else is at 0 K. With the Fermi level less than 2.46 eV above the valence-band top its energy is below zero, so it would form until it had pushed the Fermi level back.", "The size correction reaches 2.7 eV, so the energy at a charge of +4 and +3 is less sure. Each charge's spin was chosen in PBEsol, at a k-point that splits degenerate levels, so a higher one may be the true one. Only its likeliest places were calculated, so a lower one may have been missed. Only the nearest neighbours are listed, so longer bonds may be left out. HSE06 often makes so wide a gap too narrow, by a few tenths of an eV or, in the widest, by over 2 eV, so levels may lie further from one edge or both than is given, and one just inside the true gap may be missed. The edges' error also passes into the formation energies of charged states, and of those with a shallow or localised carrier.", "The remaining notes are on the crystal's structure and ground state.", "The crystal lies 69 meV per atom above another structure of this formula, a measured one (COD 9005518) in space group I4_1/amd."]}, "run_times": {"this_property": ["Our DFT code, r²SCAN single point, 7 runs: from 5 s (12 atoms, 75 k-points) to 3.4 min (97 atoms, 1 k-point, spin-polarised, charged cell) on 4 vCPUs, summing to 10 min.", "Our DFT code, HSE06 single point with band energies (12 atoms, 4×4×4 k-mesh, bands at 2 k-points): 21 s on 16 vCPUs (AMD EPYC).", "Our DFT code, r²SCAN single point with band energies (12 atoms, 147 k-points, bands at 4 k-points): 6 s on 4 vCPUs (AMD EPYC).", "Our DFT code, r²SCAN DFPT Γ-point phonons, permittivity and Born charges with their ground state (12 atoms, 75 k-points, further k-points of its own for the field's response): 12 s on 16 vCPUs (AMD EPYC).", "pydefect, finite-size charge corrections, 20 runs: 2 to 3 s each on 4 vCPUs (AMD EPYC), summing to 55 s.", "Its runs, timed or not, include those on the perfect crystal, and any on an element, but not those behind its hull of competing phases."]}}